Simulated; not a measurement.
{"formula": "Ca2YPt", "space_group": "P4mm", "property": "optical response and colour of a metal", "method": {"name": "r²SCAN", "program": "dft", "known_error": "In our tests on 21 metals, its reflectance near 633 nm missed the measured one by 4 percentage points in the median, but by 19 to 28 in copper, TiN and AuAl₂, and in an earlier test by 38 in VN."}, "notes": ["The spectrum is that of independent particles, without local fields or spin–orbit coupling. The free electrons' damping isn't calculated, but taken as 0.1 eV. The transitions between bands are smeared by 0.1 eV, and their lifetimes, which would smooth peaks and dips, are left out.", "A reflectance is a flat surface's at normal incidence, and the colour is that of its mirror reflection in daylight. They and ε are means over polarisations. The film is free-standing and has that mean ε, and the sunlight is AM1.5G. The sphere is far smaller than the wavelength, and a value for a range is a mean over photon energy.", "The lowest plasmon is taken as the first energy at which ε₁ rises through zero with an ε₂ under 2, or under 5 if that zero is sharp. The strongest peak of energy loss can lie far higher. Over 8 eV ε₁ often grazes zero, so the plasmon can be many eV wide, and another zero could have counted. Its energy hasn't been tested against measurement."], "structure": {"cell": {"a": 3.583, "c": 9.491}, "sites": [["Ca", "1a", 0, 0, 0], ["Ca", "1b", 0.5, 0.5, 0.3381], ["Y", "1a", 0, 0, 0.6554], ["Pt", "1b", 0.5, 0.5, 0.8054]], "relaxed_in": "r²SCAN", "starting_structure": "a calculated one from the Alexandria database"}, "values": {"unscreened_plasma_energy_of_free_electrons_eV": 3.65, "least_unscreened_plasma_energy_over_polarisations_eV": 3.54, "polarisation_of_plasmon_and_onset": "none, as they are those of the mean ε", "lowest_plasmon_eV": 9.97, "interband_onset_eV": null, "reflectance_percent": {"450 nm": 46, "550 nm": 63, "633 nm": 69, "650 nm": 69}, "permittivity_at_633_nm": {"ε1": -10, "ε2": 9.7}, "interband_ε2": {"0.5 eV": 51, "0.75 eV": 38, "1 eV": 28, "1.25 eV": 24, "1.5 eV": 15, "2 eV": 8.4, "3 eV": 3.3, "5 eV": 5.0}, "plasmonic_quality_−ε1/ε2_at_633_nm": 1.0, "colour_CIELAB": {"L*": 84, "a*": -2, "b*": 15, "C*": 16}, "sunlight_absorbed_by_an_opaque_piece_percent": 36, "daylight_through_a_10_nm_film_percent": 49, "width_of_hyperbolic_range_eV": 0.0, "absorption_of_a_small_sphere_in_water_um2_per_um3": {"400 to 700 nm": 47, "700 to 1350 nm": 6.2}, "mean_interband_ε2_from_800_to_2500_nm": 29}, "ground_state": {"method": "r²SCAN", "program": "dft", "energy_above_hull_meV_per_atom": 97, "magnetic_order": "none"}, "notes_on_the_results": {"notes": ["The free electrons' plasma energy is 3.65 eV (3.5 across c and 3.9 along c). The mean ε₁ first rises through zero at 3.26 eV, but with an ε₂ of 3.1 that is too damped to count as a plasmon. With such a loss a zero counts only if its width is under a fifth of its energy, and this one's width is 1.01 eV. The lowest zero that is sharp, or has little loss, is the plasmon at 9.97 eV.", "Up to 8 eV, the mean ε₂ of the transitions between bands has a local peak of 5.9 at 5.5 eV. It is already over 1 at 0.3 eV, the lowest energy that is looked at, so no onset is given. A clear window, in which it stays under 1 just above the plasmon, is looked for only where the plasmon lies under 5 eV.", "At 633 nm, depending on the polarisation, it reflects 70% across c and 68% along c, a contrast of 2 points.", "Between 0.5 and 5 eV, a small sphere of it in water absorbs with its most prominent peak at 3.00 eV, where its cross-section for each volume is 75 μm² per μm³ and ε is −2.2 + 3.2i for the polarisation that absorbs most. The sphere's plasmon needs ε₁ near −3.5 and a small ε₂.", "From 5.52 eV to 5.79 eV, ε₁ is negative for one polarisation and positive for another, and that is the widest of several such stretches. But to count as hyperbolic it has to be larger in size than ε₂ in both, and no such range is 0.05 eV wide. Within that stretch it comes nearest at 5.62 eV, where ε is −0.59 + 5.3i across c and 0.70 + 6.3i along c."]}, "run_times": {"this_property": ["r²SCAN single point with independent-particle optics (4 atoms, 486 k-points, 80 bands, k·p interpolation between the k-points): 98 s on 4 vCPUs (Intel Xeon)."]}}